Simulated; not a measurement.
{"formula": "CsBi(SeO4)2", "space_group": "R-3", "property": "lattice thermal conductivity", "of": {"temperature_K": 300}, "method": {"name": "the phonons' Boltzmann equation with three-phonon, four-phonon and isotope scattering, and wave-like tunnelling between branches, on forces from r²SCAN", "program": "The DFT code, phono3py 4.13 and FourPhonon 1.3, with our own scripts for the force constants", "known_error": "In our tests near 300 K, some in PBEsol, crystals that were too anharmonic for this method or had imaginary modes came out at 0.3 to 4 times the measured value."}, "notes": ["The crystal is taken as perfectly ordered, and any mixing of its elements on one kind of site, as in a solid solution, would usually lower the conductivity, and greatly if their masses differ widely.", "An element's sites are numbered in the order in which the structure lists them.", "Wavevectors q are in the reciprocal axes of the conventional cell.", "The vibrations are calculated without spin–orbit coupling, which can shift them with such heavy atoms.", "The remaining notes are on the crystal's structure and ground state.", "With spin–orbit coupling a gap in r²SCAN is usually too narrow, so it needn't be nearer the real one than the gap without."], "caution": "Some of these results are doubtful; see the notes after them.", "values": {"conductivity_W_per_m_K": null}, "structure": {"cell": {"a": 5.341, "c": 26.951}, "sites": [["Cs", "3a", 0, 0, 0], ["Bi", "3b", 0, 0, 0.5], ["Se", "6c", 0, 0, 0.24], ["O", "6c", 0, 0, 0.3], ["O", "18f", 0.0027, 0.2931, 0.2187]], "relaxed_in": "r²SCAN", "starting_structure": "a calculated one from the Alexandria database"}, "ground_state": {"method": "r²SCAN", "program": "dft", "energy_above_hull_meV_per_atom": 0, "magnetic_order": "none"}, "notes_on_the_results": {"notes": ["The conductivity isn't settled, since at 300 K the calculated widths of its phonons are on average 48.3% of their frequencies, counting none as over 100%, and we trust this perturbation theory only up to 8%. Without four-phonon scattering, whose calculated rates are unsure once they are so high, the mean width would be 21.1%. The fitted force constants give no imaginary phonon.", "The solution itself came to 0.77 W/(m K), as a mean over directions. That and the figures below may be far off, and count as no values. In our tests, crystals that were too anharmonic mostly came out at 0.4 to 0.9 times their measured conductivities, but CuI at 4 times. The force constants were fitted to the forces in 118 randomly displaced supercells, with Born charges found by perturbation theory with r²SCAN.", "By direction, the solution came to 0.70 W/(m K) in the plane of a and b, and 0.91 along c.", "The heat capacity is 1.72 MJ/(m³ K). In displacements as large as classical thermal motion's, the cubic forces are 16% of the harmonic ones. The strongest bonds set that figure, which says little of a loosely held atom. Over all the modes, most of which carry little heat, the phonons' widths are on average 48.3% of their frequencies, and would be 21.1% without four-phonon scattering. Four-phonon collisions make 53% of the scattering of those that carry the heat.", "Half of the heat is carried by phonons below 57 cm⁻¹, and nine tenths below 421, in a spectrum that reaches 958 and whose widest gap runs from 432 to 767. Half is carried by free paths of over 0.20 nm, in modes that hold 10% of the heat capacity. Half is carried by phonons that are faster than 1.2 km/s, and half by those that live longer than 0.17 ps. These medians follow whichever modes still carry the heat, so more scattering can raise them.", "By frequency, in steps of 100 cm⁻¹ from zero, the shares of the heat are 58, 6, 9, 12, 8, 0, 0 and 1%, with 5% above 800. By branch, counted from the lowest at each wavevector, the first 6 carry 12, 12, 13, 7, 4 and 4%, and the other 30 together 48%.", "These are the 8 modes with the largest shares of the heat on this mesh of 729 wavevectors, each with its number of equivalent wavevectors, its frequency, speed and lifetime, and their joint share: branch 2 at q = (1/9, 0, 0), ×6, 14 cm⁻¹, 2.4 km/s, 0.52 ps, 2.0%; branch 3 at q = (0, 0, 1/3), ×2, 8 cm⁻¹, 1.8 km/s, 5.1 ps, 1.6%; branch 1 at q = (1/9, 0, 1/3), ×6, 8 cm⁻¹, 1.7 km/s, 0.52 ps, 0.8%; branch 16 at q = (0, 1/9, 2/3), ×6, 152 cm⁻¹, 3.7 km/s, 0.13 ps, 0.6%; branch 2 at q = (0, 1/9, 1/3), ×6, 19 cm⁻¹, 2.2 km/s, 0.24 ps, 0.6%; branch 2 at q = (1/9, 0, 1/3), ×6, 11 cm⁻¹, 1.2 km/s, 0.69 ps, 0.5%; branch 4 at q = (1/9, 0, 0), ×6, 24 cm⁻¹, 2.9 km/s, 0.09 ps, 0.5%; branch 4 at q = (1/3, 1/9, 2/3), ×6, 47 cm⁻¹, 1.8 km/s, 0.43 ps, 0.5%. The modes nearest Γ also stand for the longer waves that the mesh misses, so their shares, and those of the lowest frequencies, depend on the mesh. The four-phonon rates are sampled at random, so the lifetime and share of a mode that is scattered mostly that way can be far off.", "It would be 15% higher without four-phonon scattering, the same with one isotope of each element, and the same by relaxation times. Tunnelling between modes gives 94% of it, or 0.72 W/(m K), which is left out of the shares of the heat above. In grains of 100 nm, whose walls scatter every phonon, it is 0.77 W/(m K), or 100% as much. That includes 0.72 W/(m K) of tunnelling, which was calculated again with the walls' scattering added to the modes' widths. Of the heat in those grains, tunnelling aside, half is carried below 57 cm⁻¹ and nine tenths below 421, and the lowest three branches carry 37%. With tunnelling, the conductivity within such a grain is 0.70 W/(m K) along a, 0.70 along b and 0.91 along c. Tunnelling isn't calculated again for the mean values without four-phonon scattering and with one isotope of each element, but is held at 0.72 W/(m K).", "By the fitted force constants, the lowest optical mode at Γ is 16 cm⁻¹, with 60% of its kinetic energy on O (44% on O2 and 16% on O1), 27% on Cs and 12% on Bi; and the lowest mode of the waves that double the cell, at q = (0, 1/2, 1), is 4 cm⁻¹, with 33% of its kinetic energy on Bi, 28% on O (22% on O2), 26% on Se and 13% on Cs. Under 40 cm⁻¹ the fit can be off by tens of cm⁻¹, and can hide a weak instability. A mode can be low because its atoms are heavy, so these shares needn't show which atom is held most loosely.", "At 300 K its phonons are strongly damped. Heat then also shifts their frequencies, which is left out, and can change the value by a third or more. The widths and the four-phonon share may be too high, and the conductivity too low, since the crystal has stiff bonds, with phonons up to 958 cm⁻¹, and where such bonds swing, as in a molecular ion, this method can overstate four-phonon scattering.", "In its harmonic spectrum, by frozen waves, a mode at Γ or on the zone's boundary is too soft, beside the calculation's noise, to be sure of its frequency or that it's real.", "The remaining notes are on the crystal's structure and ground state.", "Without spin–orbit coupling, a wide gap in r²SCAN of an oxide of Bi is typically within about 10% of the measured edge of absorption."]}, "run_times": {"this_property": ["Drawing of randomly displaced supercells: 1 s on 4 vCPUs (AMD EPYC).", "r²SCAN single point, 70 runs: from 4 s (60 atoms, 4 k-points) to 25 s (60 atoms, 6 k-points) on 16 vCPUs, summing to 13 min.", "r²SCAN single point, 52 runs: from 17 s (48 atoms, 3 k-points) to 47 s (48 atoms, 6 k-points) on 4 vCPUs (Intel Xeon), summing to 23 min.", "r²SCAN DFPT permittivity and Born charges with their ground state (12 atoms, 49 k-points, further k-points of its own for the field's response): 6 s on 16 vCPUs (AMD EPYC).", "phono3py and FourPhonon, phonon Boltzmann transport with three-phonon scattering and randomly sampled four-phonon processes, after a fit of force constants to given forces (12 atoms, 729 three-phonon q-points): 4.7 min on 16 vCPUs (AMD EPYC).", "Together these used 6.3 vCPU-hours."]}}